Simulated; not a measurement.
{"formula": "Bi2TiO5", "space_group": "C2/c", "property": "Bader charges", "method": {"name": "r²SCAN, with Bader's analysis of the density", "program": "our DFT code", "known_error": "In our tests on over 100 crystals, our DFT code's and VASP's mean charges of an element differed by 0.01 e in the median, and by about 0.3 e at most, in perchlorates, where our DFT code's match a calculation with all the electrons."}, "notes": ["A Bader charge is not an oxidation state: in a salt it's usually smaller, and in an alloy it also counts how the atoms share the space.", "Our own script averages the atoms' charges, and gives any maximum of the density on a bond between two like atoms of a non-metal or metalloid to those atoms.", "The values leave out spin–orbit coupling.", "The remaining notes are on the crystal's structure and ground state.", "With spin–orbit coupling a gap in r²SCAN is usually too narrow, so it needn't be nearer the real one than the gap without."], "caution": "The crystal's structure or ground state is in some doubt; see the notes after the results.", "values": {"mean_charges_e": {"Bi": 1.99, "Ti": 2.22, "O": -1.24}, "mean_basin_volumes_Å3": {"Bi": 19.1, "Ti": 8.5, "O": 16.6}}, "structure": {"cell": {"a": 15.496, "b": 7.075, "c": 11.211, "beta": 122.57}, "sites": [["Bi", "8f", 0.0436, 0.2432, 0.4905], ["Bi", "8f", 0.1399, 0.1186, 0.845], ["Ti", "8f", 0.1855, 0.4034, 0.3132], ["O", "8f", 0.0255, 0.0943, 0.9123], ["O", "8f", 0.0891, 0.5156, 0.1498], ["O", "8f", 0.1258, 0.188, 0.3228], ["O", "8f", 0.1924, 0.1357, 0.6713], ["O", "8f", 0.2101, 0.4428, 0.9583]], "relaxed_in": "r²SCAN", "starting_structure": "a calculated one from the Alexandria database"}, "ground_state": {"method": "r²SCAN", "program": "our DFT code", "energy_above_hull_meV_per_atom": 62, "magnetic_order": "none"}, "notes_on_the_results": {"notes": ["The remaining notes are on the crystal's structure and ground state.", "Another structure of this formula, one from the Materials Project in space group Cmc2_1, lies 49 meV per atom below the crystal.", "The ground state's band edges weren't searched for again with spin–orbit coupling, so its gap with that may be too wide.", "Without spin–orbit coupling, a wide gap in r²SCAN of an oxide of Bi is typically within about 10% of the measured edge of absorption."]}, "run_times": {"this_property": ["Our DFT code, r²SCAN single point with Bader charges (32 atoms, 100 k-points): 29 s on 16 vCPUs (AMD EPYC)."]}}